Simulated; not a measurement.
{"formula": "KSbClF3", "space_group": "Pbca", "property": "lattice thermal conductivity", "of": {"temperature_K": 600}, "method": {"name": "the phonons' Boltzmann equation with three-phonon, four-phonon and isotope scattering, and wave-like tunnelling between branches, on forces from r²SCAN", "program": "The DFT code, phono3py 4.13 and FourPhonon 1.3, with our own scripts for the force constants", "known_error": "In our tests near 300 K, some in PBEsol, crystals that were too anharmonic for this method or had imaginary modes came out at 0.3 to 4 times the measured value."}, "notes": ["The crystal is taken as perfectly ordered, and any mixing of its elements on one kind of site, as in a solid solution, would usually lower the conductivity, and greatly if their masses differ widely.", "An element's sites are numbered in the order in which the structure lists them.", "Wavevectors q are in the reciprocal axes of the conventional cell.", "The values leave out spin–orbit coupling.", "The remaining notes are on the crystal's structure and ground state.", "The gap of a halide in r²SCAN is typically 25 to 35% too narrow, by our tests.", "With spin–orbit coupling a gap in r²SCAN is usually too narrow, so it needn't be nearer the real one than the gap without."], "caution": "Some of these results are doubtful; see the notes after them.", "structure": {"cell": {"a": 7.997, "b": 8.076, "c": 14.715}, "sites": [["K", "8c", 0.1814, 0.1964, 0.059], ["Sb", "8c", 0.1287, 0.0036, 0.3246], ["Cl", "8c", 0.0165, 0.1304, 0.8554], ["F", "8c", 0.1096, 0.7332, 0.8535], ["F", "8c", 0.1131, 0.4972, 0.1505], ["F", "8c", 0.1629, 0.0342, 0.4553]], "relaxed_in": "r²SCAN", "starting_structure": "a calculated one from the Materials Project"}, "values": {"conductivity_W_per_m_K": null}, "ground_state": {"method": "r²SCAN", "program": "dft", "energy_above_hull_meV_per_atom": 0, "magnetic_order": "none"}, "notes_on_the_results": {"notes": ["The conductivity isn't settled, since at 600 K the calculated widths of its phonons are on average 25.0% of their frequencies, counting none as over 100%, and we trust this perturbation theory only up to 8%. Without four-phonon scattering, whose calculated rates are unsure once they are so high, the mean width would be 15.8%. The fitted force constants give no imaginary phonon.", "The solution itself came to 0.43 W/(m K), as a mean over directions. That and the figures below may be far off, and count as no values. In our tests, crystals that were too anharmonic mostly came out at 0.4 to 0.9 times their measured conductivities, but CuI at 4 times. The force constants were fitted to the forces in 36 randomly displaced supercells, with Born charges found by perturbation theory with r²SCAN.", "By direction, the solution came to 0.43 W/(m K) along a, 0.47 along b and 0.40 along c.", "The heat capacity is 2.03 MJ/(m³ K). In displacements as large as classical thermal motion's, the cubic forces are 29% of the harmonic ones. The strongest bonds set that figure, which says little of a loosely held atom. Over all the modes, most of which carry little heat, the phonons' widths are on average 25.0% of their frequencies, and would be 15.8% without four-phonon scattering. Four-phonon collisions make 26% of the scattering of those that carry the heat.", "Half of the heat is carried by phonons below 28 cm⁻¹, and nine tenths below 137, in a spectrum that reaches 573 and whose widest gap runs from 298 to 481. Half is carried by free paths of over 1.9 nm, in modes that hold 0.57% of the heat capacity. Half is carried by phonons that are faster than 1.6 km/s, and half by those that live longer than 1.00 ps. These medians follow whichever modes still carry the heat, so more scattering can raise them.", "By frequency, in steps of 25 cm⁻¹ from zero, the shares of the heat are 44, 34, 6, 3, 2, 2, 2, 1, 0 and 0%, with 5% above 250. By branch, counted from the lowest at each wavevector, the first 6 carry 22, 23, 13, 8, 8 and 1%, and the other 138 together 25%.", "These are the 8 modes with the largest shares of the heat on this mesh of 105 wavevectors, each with its number of equivalent wavevectors, its frequency, speed and lifetime, and their joint share: branch 3 at q = (1/7, 0, 0), ×2, 19 cm⁻¹, 3.1 km/s, 3.0 ps, 4.2%; branch 2 at q = (0, 0, 1/3), ×2, 14 cm⁻¹, 1.8 km/s, 4.9 ps, 3.5%; branch 4 at q = (0, 0, 1/3), ×2, 23 cm⁻¹, 2.5 km/s, 2.4 ps, 3.4%; branch 5 at q = (1/7, 0, 1/3), ×4, 30 cm⁻¹, 2.8 km/s, 1.0 ps, 2.8%; branch 3 at q = (0, 1/5, 0), ×2, 25 cm⁻¹, 3.0 km/s, 1.4 ps, 2.8%; branch 1 at q = (0, 0, 1/3), ×2, 11 cm⁻¹, 1.4 km/s, 5.9 ps, 2.7%; branch 1 at q = (1/7, 0, 0), ×2, 10 cm⁻¹, 1.6 km/s, 6.9 ps, 2.7%; branch 2 at q = (1/7, 1/5, 1/3), ×8, 22 cm⁻¹, 1.8 km/s, 1.2 ps, 2.6%. The modes nearest Γ also stand for the longer waves that the mesh misses, so their shares, and those of the lowest frequencies, depend on the mesh. The four-phonon rates are sampled at random, so the lifetime and share of a mode that is scattered mostly that way can be far off.", "It would be 7% higher without four-phonon scattering, the same with one isotope of each element, and the same by relaxation times. Tunnelling between modes gives 82% of it, or 0.36 W/(m K), which is left out of the shares of the heat above. Our own correction for the longest sound waves, which phono3py's mesh samples poorly, gives 3% of the conductivity. In grains of 100 nm, whose walls scatter every phonon, it is 0.43 W/(m K), or 100% as much. That includes 0.36 W/(m K) of tunnelling, which was calculated again with the walls' scattering added to the modes' widths. Of the heat in those grains, tunnelling aside, half is carried below 29 cm⁻¹ and nine tenths below 140, and the lowest three branches carry 57%. With tunnelling, the conductivity within such a grain is 0.43 W/(m K) along a, 0.47 along b and 0.40 along c. Tunnelling isn't calculated again for the mean values without four-phonon scattering and with one isotope of each element, but is held at 0.36 W/(m K).", "By the fitted force constants, the lowest optical mode at Γ is 26 cm⁻¹, moving the atoms mostly along b, with 43% of its kinetic energy on Sb, 28% on F (11% on F3), 18% on K and 12% on Cl; and the lowest mode of the waves that double the cell, at q = (0, 0, 1/2), is 16 cm⁻¹, moving the atoms mostly along b, with 45% of its kinetic energy on Sb, 24% on F, 16% on K and 14% on Cl. Under 40 cm⁻¹ the fit can be off by tens of cm⁻¹, and can hide a weak instability. A mode can be low because its atoms are heavy, so these shares needn't show which atom is held most loosely.", "At 600 K its phonons are strongly damped. Heat then also shifts their frequencies, which is left out, and can change the value by a third or more.", "A separate calculation of its harmonic spectrum, by frozen waves, found no imaginary mode at its own wavevectors.", "The remaining notes are on the crystal's structure and ground state.", "The ground state's band edges weren't searched for again with spin–orbit coupling, so its gap with that may be too wide."]}, "run_times": {"this_property": ["Drawing of randomly displaced supercells: 4 s on 4 vCPUs (AMD EPYC).", "r²SCAN single point, 40 runs: from 20 s (144 atoms, 2 k-points) to 3.6 min (240 atoms, 3 k-points) on 16 vCPUs, summing to 38 min.", "r²SCAN DFPT permittivity and Born charges with their ground state (48 atoms, 18 k-points, further k-points of its own for the field's response): 45 s on 16 vCPUs (AMD EPYC).", "phono3py and FourPhonon, phonon Boltzmann transport with three-phonon scattering and randomly sampled four-phonon processes, after a fit of force constants to given forces (48 atoms, 105 three-phonon q-points): 9.8 min on 16 vCPUs (AMD EPYC).", "Together these used 13 vCPU-hours."]}}